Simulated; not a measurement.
{"formula": "La3Pd2Cu9", "space_group": "Immm", "property": "orbital make-up of the electronic states", "method": {"name": "r²SCAN, with Löwdin's projections of the states", "program": "our DFT code", "known_error": "In our tests on 61 crystals, our DFT code and VASP agreed within 0.05 eV on a centre and 1 point on a share nine times in ten, but another choice of orbitals often changes a share by 10 to 60% of itself, and typically moves a centre by 0.1 eV, or by 0.3 for an early metal's d and 0.7 for a metal's p."}, "notes": ["Our DFT code projects the states on free atoms' orbitals, made orthogonal by Löwdin's method, and our own script averages over energy, so counts and shares are approximate.", "A shell's centre is the mean energy of the middle 80% of its filled states, over all its element's atoms, and its marks are the means around their 10% and 90% points. Its count includes its share of the bonds, so a formally empty shell has one too.", "Energies are from the Fermi level, and states are counted down to −12 eV, or −17 for La 5d. A shell may have gaps between its marks, so its centre is a mean and needn't be a level. Weight in a distant band can pull a mark far out, and the centre too.", "Densities of states are of both spins, and are converged to about 5%, except beside narrow peaks and in dips. Those at the Fermi level are averaged over about 0.1 eV, so beside a steep edge they take in its tail.", "The rest of the states lies in shells that aren't named, such as most elements' outer s, or in no orbital, as between the atoms. Most metals' empty p shells aren't projected on, so their neighbours' counts and shares take in part of that weight.", "The d shell of La is wide enough to take in part of the neighbours' states, so its weight in the filled states and at the Fermi level can be too high.", "The f shell of La is empty in the free atom, so its count is mixed in from other states, and its weight in the filled states and at the Fermi level depends much on the projection."], "values": {"filled_shells": {"La 5d": {"electrons_per_atom": 2.5, "centre_eV": -2.67, "lower_mark_eV": -5.1, "upper_mark_eV": -0.4}, "La 4f": {"electrons_per_atom": 0.2, "centre_eV": -2.23, "lower_mark_eV": -4.2, "upper_mark_eV": -0.3}, "Pd 4d": {"electrons_per_atom": 9.4, "centre_eV": -3.17, "lower_mark_eV": -4.7, "upper_mark_eV": -1.7}, "Cu 3d": {"electrons_per_atom": 9.7, "centre_eV": -3.0, "lower_mark_eV": -4.0, "upper_mark_eV": -2.0}}, "states_at_the_fermi_level_per_eV_per_atom": 0.38, "mean_states_per_eV_per_atom_in_ranges_from_the_fermi_level": {"−1.5 to 0 eV": 0.41, "−0.3 to 0 eV": 0.37, "0 to 0.3 eV": 0.45, "0 to 1.5 eV": 0.56}, "shares_at_the_fermi_level_percent": {"La 5d": 40, "Cu 3d": 13, "Pd 4d": 6, "La 4f": 4, "the rest": 37}, "states_at_the_fermi_level_per_eV_per_atom_of_its_element": {"La 5d": 0.7, "La 4f": 0.076, "Pd 4d": 0.16, "Cu 3d": 0.077}}, "structure": {"cell": {"a": 4.237, "b": 8.953, "c": 12.708}, "sites": [["La", "2a", 0, 0, 0], ["La", "4i", 0, 0, 0.3052], ["Pd", "4h", 0, 0.1985, 0.5], ["Cu", "2d", 0.5, 0, 0.5], ["Cu", "8l", 0, 0.2779, 0.1219], ["Cu", "8l", 0, 0.3523, 0.324]], "relaxed_in": "r²SCAN", "starting_structure": "a calculated one from the Alexandria database"}, "ground_state": {"method": "r²SCAN", "program": "our DFT code", "energy_above_hull_meV_per_atom": 59, "magnetic_order": "none"}, "notes_on_the_results": {"notes": ["Within 1.5 eV of the Fermi level the density of states, per eV and atom and averaged over about 0.1 eV, is highest (0.70) at +0.75 eV. Within 1.5 eV of the Fermi level it is lowest (0.29) at −1.15 eV."]}, "run_times": {"this_property": ["Our DFT code, r²SCAN single point with density of states (14 atoms, 9×9×9 k-mesh, 17×17×17 k-mesh for the density of states): 5.6 min on 16 vCPUs (Intel Xeon)."]}}